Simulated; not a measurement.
{"formula": "Pb2TeI2", "space_group": "P-3m1", "property": "effective masses", "method": {"name": "r²SCAN+rVV10 without spin–orbit coupling or phonons, as the bare bands' conductivity masses, averaged over each edge's carriers at 300 K", "program": "The DFT code and BoltzTraP2 26.3.1"}, "notes": ["A carrier's mass is the harmonic mean over directions.", "The distance to the next band is the least at one k-point, among the states within 0.1 eV of the edge.", "Spin–orbit coupling on its heavy atoms can change the masses markedly.", "The remaining notes are on the crystal's structure and ground state.", "Without spin–orbit coupling, the gap in r²SCAN+rVV10 of a compound of Pb, Bi or Po can be far wider than the real one, as it is in PbTe and Bi₂Te₃.", "With spin–orbit coupling a gap in r²SCAN+rVV10 is usually too narrow, so it needn't be nearer the real one than the gap without."], "caution": "Some of these results are doubtful; see the notes after them.", "values": {"electron_mass_mₑ": 0.3, "electron_masses_by_direction_mₑ": {"in the ab plane": 0.21, "along c": 2.1}, "electron_density_of_states_mass_mₑ": 0.4, "effective_density_of_conduction_states_at_300_K_per_cm3": 6.3e+18, "conduction_bottom_at": "Γ", "distance_to_the_next_conduction_band_eV": 0.55, "hole_mass_mₑ": 0.53, "hole_masses_by_direction_mₑ": {"in the ab plane": 0.43, "along c": 0.97}, "hole_density_of_states_mass_mₑ": 0.52, "effective_density_of_valence_states_at_300_K_per_cm3": 9.4e+18, "valence_top_at": "Γ", "distance_to_the_next_valence_band_eV": 0.59}, "structure": {"cell": {"a": 4.573, "c": 10.83}, "sites": [["Pb", "2d", "1/3", "2/3", 0.1746], ["Te", "1a", 0, 0, 0], ["I", "2d", "1/3", "2/3", 0.6524]], "relaxed_in": "r²SCAN+rVV10", "starting_structure": "a calculated one, made by putting other elements into a structure from the Materials Project or the Crystallography Open Database and relaxing it with the learned potential PET-OMat"}, "ground_state": {"method": "r²SCAN+rVV10", "program": "dft", "energy_above_hull_meV_per_atom": 8, "magnetic_order": "none"}, "notes_on_the_results": {"notes": ["The remaining notes are on the crystal's structure and ground state.", "The crystal's relaxation moved far from the starting structure."], "on_the_method": {"known_error": "Spin–orbit coupling takes much of this crystal's gap, so these masses can be far off, which our tests don't cover."}}, "run_times": {"this_property": ["r²SCAN+rVV10 single point with band energies, 2 runs (5 atoms, 75 k-points): 7 s (bands at 31 k-points) and 18 s (bands at 101 k-points) on 4 vCPUs (Intel Xeon).", "r²SCAN+rVV10 single point with band energies, 4 runs (5 atoms, 75 k-points): from 3 s (bands at 165 k-points) to 12 s (bands at 320 k-points) on 16 vCPUs, summing to 27 s.", "BoltzTraP2, band interpolation and Boltzmann transport (5 atoms, 3 bands, 491 irreducible k-points): 11 s on 4 vCPUs (Intel Xeon).", "Together these used 9.6 vCPU-minutes."]}}